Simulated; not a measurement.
{"formula": "Sr2ScTiO6", "space_group": "C2/m", "property": "magnetic ground state among collinear orders", "method": {"name": "r²SCAN", "program": "dft", "known_error": "On oxides and halides that come out as metals without a U in our tests, it told rightly whether a magnet has a net moment or is an antiferromagnet in 25 of 44, and gave moments to 32 of 38 that have no magnetic order. Its competing phases and elements may have used any of our builds. Put on one zero, their energies agreed within 0.13 meV per atom in nine of ten, but about one magnetic run in fifty ended in another state."}, "notes": ["The moments are spins alone, and a site's is that within a sphere whose radius is about 0.4 of its atom's shortest bond.", "A label such as O1 counts that element's sites, in the structure's order.", "r²SCAN can give a metal moments that are too large, or that the real one lacks, and can choose the wrong order."], "caution": "Some of these results are doubtful; see the notes after them.", "structure": {"cell": {"a": 9.79, "b": 5.649, "c": 5.671, "beta": 125.34}, "sites": [["Sr", "4i", 0.2497, 0, 0.7479], ["Sc", "2a", 0, 0, 0], ["Ti", "2d", 0, 0.5, 0.5], ["O", "4i", 0.2579, 0, 0.2162], ["O", "8j", 0.0216, 0.2574, 0.2797]], "relaxed_in": "r²SCAN", "starting_structure": "a calculated one from the Alexandria database"}, "values": {"magnetic_order": "ferromagnetic", "kind_of_order_is_decided_in_this_method": true, "net_moment_μB_per_formula_unit": 1.0, "magnetisation_T": 0.091, "site_moments_μB": {"Ti": -0.04, "O1": 0.17, "O2": 0.17}, "spin_polarisation_at_fermi_level_percent": -98, "whole_band_gap_of_the_insulating_spin_eV": 3.76, "list_of_orders": [{"order": "parallel spins", "energy_meV_per_magnetic_atom": 0}, {"order": "no moments", "energy_meV_per_magnetic_atom": 7.8}]}, "ground_state": {"method": "r²SCAN", "program": "dft", "energy_above_hull_meV_per_atom": 60}, "notes_on_the_results": {"notes": ["By their coarse meshes of k-points, the list's energies can be several meV off.", "The polarisation is averaged over about 0.1 eV, and is negative since it favours the minority spin.", "This is the lowest state found from 18 collinear starts. The list's distances and energies, per O, are from rougher runs with fewer k-points, on the structure relaxed from parallel spins. With the full k-points, and relaxed only where that promised a gain, the best other state lies 7.1 meV per O higher.", "It is a half-metal, with its gap in the majority spin. The crystal's carriers and moments are those of holes in its anions' p bands. A functional without exact exchange spreads such holes too far, and so can a hybrid on the same symmetric structure. A real crystal would probably trap them, on single anions or in bonds between two, and not be a magnetic metal."]}}